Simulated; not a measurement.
{"material": "amorphous SiO₂/largely crystalline HfO₂ with an oxide layer of 50% Ba and 50% Sr", "family": "dipole layers between amorphous silica and largely crystalline hafnia", "design": {"dopant": "Ba", "codopant": "Sr", "share": 50}, "added_cations_1e14_per_cm2": {"Ba": 3.63, "Sr": 3.63}, "method": "Learned potentials made this structure. NEP89 quenched the two films, and PET-MAD relaxed them, and then, with every mass set to 25 u, melted the middle of the stack at 5000 K, held it at 3200 K for 4.5 ps, cooled it to 1400 K in 9 ps and then to 100 K, and relaxed it. r²SCAN at 500 eV (PAW, Γ point, dipole correction) then relaxed it for up to 12 steps, towards 0.12 eV/Å. Atoms tagged 0 stayed where the potentials put them, and those tagged 2 moved as one body. The undoped stacks' and crystalline oxides' values were calculated beforehand in the DFT code, with the same PAW files. A threshold shift is the vacuum step of a blank, which is the same stack with a layer of HfO₂, less this stack's.", "check_against_measurements": "This method missed its check: for six elements, differences between mean shifts were 0.32 V off, where 0.25 was allowed and predicting no change gives 0.44. That supports a large change's direction, and not its size. The other quantities are unchecked. No measured shift was compared for Ba. Measured with Sr alone, in other stacks: the most negative of five caps of unknown dose (Kirsch et al., Applied Physics Letters, 2008), whose shifts were 0.25 to 0.6 V in size (Sivasubramani et al., VLSI Symposium 2007).", "limits": "There is no silicon channel, gate metal or fixed charge, and the layer was put at the interface by hand. The potentials have no explicit long-range electrostatics. PET-MAD's energies favour large dipoles more than r²SCAN's do, so it probably exaggerates differences between layers. The slab's free faces can set its gap. The melt's height is fixed by an assumed volume for each oxide, which the added thickness mostly repeats.", "note": "This is one small glass. Its step scatters from glass to glass by 0.6 to 1.2 V, depending on the layer, so only the mean of many is a prediction. A state's shares are as the DFT code divides it among the atoms, and another division would give other shares.", "zero_of_the_shifts": "The blank only adds HfO₂ to HfO₂, which should shift nothing, yet its vacuum step lies 0.26 ± 0.05 V from that of the stack with no layer, for an unknown cause. So the zero of these shifts is unsure by about that much, and those from the blank were mostly more negative than the measured ones.", "threshold_shift_of_all_cells_V": {"mean": -1.174, "standard_error": 0.09, "cells": 127, "mean_from_the_stack_with_no_layer": -0.912}, "r2SCAN": {"vacuum_step_hafnia_less_silica_eV": 0.228, "slab_gap_eV": 3.617, "highest_filled_state_shares": {"O": 0.95, "Si": 0.0, "Hf": 0.05, "Sr": 0.0, "Ba": 0.0}, "lowest_empty_state_shares": {"O": 0.63, "Si": 0.22, "Hf": 0.01, "Sr": 0.02, "Ba": 0.12}, "threshold_shift_V": -1.851, "largest_force_left_eV_per_angstrom": 0.104, "dopants": {"Ba": {"effective_coordination_number": 4.52, "oxygen_bond_angstrom": 2.681, "share_of_its_oxygens_on_Si": 0.77, "share_of_its_oxygens_on_Hf": 0.31}, "Sr": {"effective_coordination_number": 5.39, "oxygen_bond_angstrom": 2.546, "share_of_its_oxygens_on_Si": 0.38, "share_of_its_oxygens_on_Hf": 0.71}}, "Si_O_Si_bridges": 41, "oxygens_on_one_Si": 14, "O_O_bonds": 0}, "structure_from_the_learned_potentials": {"cell_angstrom": [10.5, 10.5, 29.0], "elements": "O Si O Si O O O Si Si Si Si O O O O O O O Si O O O O O O O O Si Si O O O Si Si Si Si O O O O O Si O Si Si O O Si O O O Si Si Si O O Si O O O O O O O O O O Si Si O O Si O O O O Hf O Hf O Hf O O O O O O O Hf O O O O Hf O Hf Hf Hf Hf Hf O O O O O O O O Hf Hf O O O O O O O O Hf Hf O O Hf O Hf O O Hf O Hf O Hf O O Hf O Hf O Hf Hf O Hf O O Sr Ba Sr O O O Ba O Sr O O Ba O Sr Ba O", "tags": "1110001101110111100011001101110100101100111100011110000000010000010000011221121111111212211212212211222212111121112221121222222221121121221211221111111111111111", "positions_angstrom": [[9.711, 9.704, 13.788], [5.065, 5.024, 16.422], [6.044, 2.531, 9.509], [8.991, 2.382, 6.191], [5.299, 9.043, 7.091], [9.316, 6.219, 5.105], [2.978, 10.451, 13.277], [7.618, 0.804, 11.5], [4.609, 7.704, 7.674], [0.851, 5.713, 9.944], [5.075, 2.133, 10.826], [1.911, 10.11, 10.027], [9.418, 9.768, 7.453], [3.448, 1.784, 10.396], [9.793, 5.594, 9.441], [5.432, 3.835, 15.4], [4.304, 5.12, 9.467], [3.86, 3.095, 7.979], [1.38, 1.75, 6.55], [6.755, 5.609, 5.098], [2.524, 10.196, 15.909], [4.901, 7.594, 9.27], [10.026, 8.776, 5.104], [5.055, 3.831, 5.839], [5.322, 6.491, 11.629], [5.93, 0.772, 11.375], [8.08, 2.36, 7.545], [5.417, 6.198, 10.063], [0.52, 7.037, 12.563], [1.201, 6.717, 13.945], [10.437, 7.407, 7.303], [8.262, 1.27, 10.038], [5.292, 5.45, 5.772], [2.692, 6.386, 6.122], [2.692, 0.865, 9.255], [8.342, 5.941, 8.731], [6.978, 5.64, 9.631], [9.418, 7.429, 12.498], [0.071, 2.704, 6.464], [8.96, 0.892, 5.487], [1.793, 4.465, 9.486], [3.147, 0.701, 14.702], [0.765, 5.734, 11.573], [1.24, 8.616, 10.23], [9.948, 10.167, 5.955], [8.339, 5.241, 7.29], [8.464, 3.611, 5.272], [7.284, 1.686, 8.811], [1.25, 8.373, 11.831], [1.626, 7.154, 9.576], [7.32, 8.388, 13.795], [4.161, 2.634, 6.457], [5.199, 0.071, 7.606], [8.218, 5.172, 5.671], [0.951, 0.298, 5.952], [2.693, 2.35, 5.785], [10.4, 7.28, 5.672], [2.547, 5.174, 7.216], [3.906, 0.121, 8.584], [10.23, 8.831, 9.708], [8.208, 7.57, 8.572], [5.4, 6.366, 7.138], [3.919, 6.022, 5.088], [6.625, 0.3, 8.313], [1.715, 1.569, 8.114], [5.041, 3.232, 11.967], [4.995, 1.237, 6.479], [9.597, 8.398, 8.303], [3.162, 4.442, 8.543], [3.12, 7.67, 7.016], [1.366, 6.71, 5.271], [8.648, 8.824, 12.97], [8.838, 6.806, 15.564], [1.829, 9.692, 23.908], [1.83, 6.194, 23.912], [5.158, 4.792, 18.07], [4.09, 8.0, 19.762], [1.827, 2.692, 23.908], [6.72, 6.244, 18.704], [5.489, 6.246, 20.27], [4.211, 0.843, 19.757], [7.865, 4.535, 18.296], [2.512, 3.922, 18.752], [0.221, 6.152, 20.179], [6.501, 5.992, 16.44], [4.234, 4.444, 21.898], [8.222, 6.246, 20.064], [9.484, 4.45, 21.897], [2.98, 7.943, 23.483], [2.646, 1.053, 18.592], [0.249, 9.708, 20.292], [9.487, 7.942, 21.899], [3.044, 6.356, 19.784], [2.976, 0.942, 23.48], [6.755, 0.945, 22.095], [9.512, 4.63, 19.659], [0.394, 9.692, 22.378], [5.645, 6.194, 22.382], [1.563, 9.81, 18.732], [9.485, 7.889, 19.702], [9.481, 0.949, 21.896], [1.509, 4.444, 22.094], [9.52, 9.696, 23.846], [9.518, 2.697, 23.848], [6.972, 9.738, 16.5], [9.522, 6.194, 23.854], [5.162, 0.321, 17.999], [0.336, 8.151, 18.209], [4.389, 9.485, 16.598], [4.001, 4.504, 19.757], [6.759, 4.445, 22.092], [10.327, 4.702, 17.65], [5.494, 8.013, 18.194], [2.96, 9.636, 20.221], [4.23, 0.944, 21.898], [7.081, 6.194, 23.911], [4.271, 9.695, 23.856], [3.021, 8.543, 17.883], [8.697, 5.035, 16.491], [8.226, 0.944, 23.48], [0.064, 0.583, 18.068], [4.271, 6.192, 23.851], [8.23, 7.943, 23.482], [1.514, 7.943, 22.092], [2.977, 4.442, 23.482], [7.078, 2.696, 23.909], [6.761, 7.942, 22.094], [5.641, 2.695, 22.382], [7.08, 9.693, 23.909], [6.898, 9.698, 18.592], [8.313, 9.547, 20.0], [5.642, 9.693, 22.383], [7.767, 1.083, 18.552], [5.546, 9.713, 20.249], [0.391, 2.694, 22.379], [5.002, 2.677, 20.19], [8.228, 4.444, 23.482], [1.505, 0.943, 22.091], [9.392, 0.851, 19.668], [0.393, 6.195, 22.382], [10.165, 2.736, 20.078], [7.078, 7.91, 15.757], [4.236, 7.95, 21.901], [4.268, 2.694, 23.85], [6.67, 1.831, 16.327], [0.668, 0.835, 12.582], [1.836, 6.132, 17.823], [8.045, 9.73, 11.729], [8.421, 3.581, 15.32], [2.333, 2.119, 14.698], [3.297, 4.518, 13.676], [7.994, 7.811, 18.061], [1.357, 2.509, 17.254], [3.629, 5.622, 16.051], [5.09, 8.18, 15.26], [7.263, 4.173, 13.022], [8.192, 1.815, 12.578], [5.019, 8.882, 12.815], [0.45, 8.507, 15.63], [4.708, 0.606, 15.215]]}, "structure_after_r2SCAN": {"cell_angstrom": [10.5, 10.5, 29.0], "elements": "O Si O Si O O O Si Si Si Si O O O O O O O Si O O O O O O O O Si Si O O O Si Si Si Si O O O O O Si O Si Si O O Si O O O Si Si Si O O Si O O O O O O O O O O Si Si O O Si O O O O Hf O Hf O Hf O O O O O O O Hf O O O O Hf O Hf Hf Hf Hf Hf O O O O O O O O Hf Hf O O O O O O O O Hf Hf O O Hf O Hf O O Hf O Hf O Hf O O Hf O Hf O Hf Hf O Hf O O Sr Ba Sr O O O Ba O Sr O O Ba O Sr Ba O", "tags": "1110001101110111100011001101110100101100111100011110000000010000010000011221121111111212211212212211222212111121112221121222222221121121221211221111111111111111", "positions_angstrom": [[9.772, 9.774, 13.514], [5.209, 5.144, 16.146], [5.989, 2.534, 9.439], [8.991, 2.382, 6.191], [5.299, 9.043, 7.091], [9.316, 6.219, 5.105], [2.899, 10.527, 13.06], [7.593, 0.83, 11.451], [4.609, 7.704, 7.674], [0.853, 5.683, 9.907], [5.043, 2.135, 10.775], [1.912, 10.065, 9.973], [9.418, 9.768, 7.453], [3.418, 1.784, 10.37], [9.791, 5.563, 9.412], [5.551, 3.942, 15.124], [4.295, 5.132, 9.45], [3.86, 3.095, 7.979], [1.38, 1.75, 6.55], [6.755, 5.609, 5.098], [2.596, 10.355, 15.716], [4.91, 7.59, 9.268], [10.026, 8.776, 5.104], [5.055, 3.831, 5.839], [5.333, 6.44, 11.616], [5.904, 0.78, 11.301], [8.08, 2.36, 7.545], [5.422, 6.187, 10.051], [0.528, 6.992, 12.499], [1.149, 6.65, 13.902], [10.437, 7.407, 7.303], [8.249, 1.385, 10.025], [5.292, 5.45, 5.772], [2.692, 6.386, 6.122], [2.678, 0.84, 9.252], [8.342, 5.941, 8.731], [6.976, 5.629, 9.614], [9.457, 7.453, 12.301], [0.071, 2.704, 6.464], [8.96, 0.892, 5.487], [1.782, 4.416, 9.46], [3.162, 0.808, 14.454], [0.769, 5.662, 11.532], [1.266, 8.573, 10.216], [9.948, 10.167, 5.955], [8.339, 5.241, 7.29], [8.464, 3.611, 5.272], [7.259, 1.708, 8.794], [1.361, 8.267, 11.792], [1.626, 7.108, 9.522], [7.368, 8.452, 13.565], [4.161, 2.634, 6.457], [5.199, 0.071, 7.606], [8.218, 5.172, 5.671], [0.951, 0.298, 5.952], [2.693, 2.35, 5.785], [10.4, 7.28, 5.672], [2.547, 5.174, 7.216], [3.906, 0.121, 8.584], [10.251, 8.787, 9.705], [8.208, 7.57, 8.572], [5.4, 6.366, 7.138], [3.919, 6.022, 5.088], [6.625, 0.3, 8.313], [1.715, 1.569, 8.114], [5.019, 3.266, 11.872], [4.995, 1.237, 6.479], [9.597, 8.398, 8.303], [3.162, 4.442, 8.543], [3.12, 7.67, 7.016], [1.366, 6.71, 5.271], [8.697, 8.866, 12.748], [8.949, 6.977, 15.313], [1.982, 9.86, 23.599], [1.983, 6.362, 23.603], [5.321, 4.934, 17.783], [4.234, 8.156, 19.465], [1.98, 2.859, 23.599], [6.871, 6.402, 18.411], [5.644, 6.412, 19.96], [4.338, 1.016, 19.464], [8.027, 4.705, 17.996], [2.675, 4.093, 18.445], [0.362, 6.317, 19.867], [6.634, 6.095, 16.12], [4.387, 4.612, 21.59], [8.361, 6.422, 19.761], [9.636, 4.618, 21.588], [3.133, 8.11, 23.175], [2.746, 1.241, 18.348], [0.389, 9.886, 19.982], [9.64, 8.11, 21.59], [3.2, 6.514, 19.498], [3.129, 1.11, 23.172], [6.908, 1.112, 21.786], [9.662, 4.8, 19.362], [0.547, 9.86, 22.07], [5.798, 6.362, 22.074], [1.714, 9.974, 18.442], [9.62, 8.06, 19.412], [9.633, 1.116, 21.587], [1.662, 4.612, 21.785], [9.673, 9.864, 23.538], [9.671, 2.864, 23.539], [7.044, 9.905, 16.192], [9.675, 6.362, 23.545], [5.274, 0.498, 17.697], [0.472, 8.304, 17.928], [4.504, 9.637, 16.339], [4.152, 4.662, 19.463], [6.912, 4.613, 21.784], [10.485, 4.863, 17.348], [5.635, 8.171, 17.87], [3.105, 9.79, 19.922], [4.383, 1.111, 21.589], [7.234, 6.361, 23.602], [4.424, 9.863, 23.547], [3.15, 8.678, 17.602], [8.859, 5.182, 16.197], [8.379, 1.112, 23.171], [0.178, 0.71, 17.746], [4.424, 6.359, 23.543], [8.383, 8.111, 23.174], [1.667, 8.111, 21.783], [3.129, 4.609, 23.173], [7.231, 2.864, 23.6], [6.914, 8.11, 21.785], [5.794, 2.863, 22.073], [7.233, 9.86, 23.6], [7.03, 9.879, 18.304], [8.448, 9.718, 19.699], [5.795, 9.86, 22.074], [7.905, 1.241, 18.228], [5.69, 9.881, 19.935], [0.544, 2.862, 22.07], [5.147, 2.841, 19.882], [8.381, 4.612, 23.173], [1.658, 1.111, 21.783], [9.53, 1.009, 19.355], [0.546, 6.363, 22.074], [10.303, 2.897, 19.734], [7.17, 8.042, 15.538], [4.389, 8.117, 21.592], [4.421, 2.861, 23.542], [6.808, 1.921, 15.986], [0.598, 1.153, 12.531], [1.987, 6.292, 17.535], [8.056, 9.759, 11.516], [8.599, 3.717, 15.034], [2.328, 2.222, 14.451], [3.317, 4.618, 13.504], [8.118, 7.991, 17.755], [1.435, 2.683, 17.022], [3.775, 5.743, 15.772], [5.165, 8.305, 15.023], [7.207, 4.295, 12.89], [8.109, 1.803, 12.584], [5.015, 9.017, 12.693], [0.529, 8.687, 15.414], [4.755, 0.716, 14.867]]}, "run_times": ["melt and quench of 2 cells with the learned potential PET-MAD, 64 runs (160 atoms): 2,020 to 5,320 s each on 4 vCPUs (AMD EPYC, Intel Xeon).", "r²SCAN relaxation, 127 runs (160 atoms): 115 to 1,219 s each on 16 vCPUs (AMD EPYC, Intel Xeon).", "HSE06 single point, 4 runs (160 atoms): 393 to 486 s each on 16 vCPUs (AMD EPYC)."]}